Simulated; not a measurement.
{"formula": "AuGa", "space_group": "Pnma", "property": "surface energy and work function", "of": {"face": "(0 1 1)", "termination": "Ga, with Au at 0.84 Å beneath it as cut"}, "method": {"name": "r²SCAN on a slab", "program": "dft", "known_error": "In our r²SCAN tests, work functions were 0.2 eV too low on average and up to 0.7 (37 faces of 16 crystals), and five elements' mean surface energies within 21% of measurement; compounds' are untested."}, "notes": ["The surface stress is rough: in our test on one face of a metal, it went from 0.8 to 1.9 N/m with the mesh and the thickness.", "The cut breaks 17.9 Au–Ga (2.62 to 2.76 Å), 4.5 Au–Au (3.01 Å) and 4.5 Ga–Ga (3.01 Å) bonds per nm², for the two new faces together.", "The slab is bare and stoichiometric. A learned potential (PET-OMat) chose its cut and starting positions, from which r²SCAN relaxed it. A reconstruction may have been missed, and no other thickness was tried.", "The values leave out spin–orbit coupling."], "caution": "The crystal's structure or ground state is in some doubt; see the notes after the results.", "structure": {"cell": {"a": 6.117, "b": 3.659, "c": 6.343}, "sites": [["Au", "4c", 0.0047, 0.25, 0.1883], ["Ga", "4c", 0.1788, 0.25, 0.5761]], "relaxed_in": "r²SCAN", "starting_structure": "a measured one from the Crystallography Open Database", "slab": {"atoms": 32, "thickness_A": 12.7, "surface_cell": {"a": 6.12, "b": 7.32, "gamma": 90.0}}}, "values": {"surface_energy_J_per_m2": 0.76, "work_function_eV": 4.36, "tensile_surface_stress_averaged_over_directions_N_per_m": 0.3, "outer_atoms_move_out_from_slab_middle_A": {"Ga": -0.16}}, "ground_state": {"method": "r²SCAN", "program": "dft", "energy_above_hull_meV_per_atom": 0, "magnetic_order": "none"}, "notes_on_the_results": {"notes": ["The remaining notes are on the crystal's structure and ground state.", "Its cell's b ends 7% longer than in the measured structure from which it began, which is beyond the usual error."]}, "run_times": {"this_property": ["The learned potential PET-OMat, first guess at the structure, which DFT may not use (8 atoms): 11 s on 4 vCPUs (AMD EPYC).", "The learned potential PET-OMat, screening and relaxations of candidate slabs, 3 runs (at most 112 atoms): from 33 s (1 face) to 4.1 min (14 faces) on 16 vCPUs, summing to 5.6 min.", "r²SCAN relaxation in a fixed cell, 3 runs (cell with vacuum): from 54 s (32 atoms, 30 k-points, 5 steps) to 7.3 min (48 atoms, 30 k-points, 11 steps) on 16 vCPUs (AMD EPYC), summing to 9.4 min.", "r²SCAN single point, 6 runs: from 14 s (8 atoms, 1,485 k-points) to 4.6 min (48 atoms, 72 k-points, cell with vacuum) on 16 vCPUs (AMD EPYC), summing to 7.8 min.", "Together these used 6.1 vCPU-hours.", "These runs were for 3 cuts of its faces together."]}}